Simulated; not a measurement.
{"formula": "NbMn2P12", "space_group": "C2/c", "property": "altermagnetism and spin splitting", "method": {"name": "r²SCAN", "program": "dft", "known_error": "Its classing of a given order agreed with a second analysis for all 137 antiferromagnets in our tests, so it is as sure as the calculated order and structure."}, "notes": ["These values belong to the calculated collinear order, which may well not be the real one, and another order would have others.", "In the calculated order, spins are opposed in half of the Nb–Nb pairs at 5.79 Å and in all at 6.39 Å. The real crystal's pattern can be another.", "The remaining notes are on the crystal's structure and ground state.", "r²SCAN can choose the wrong magnetic order, or give one to a crystal that really has none."], "caution": "The crystal's structure or ground state is in some doubt; see the notes after the results.", "values": {"is_altermagnet": false, "largest_spin_moment_within_a_sphere_μB": 0.48}, "structure": {"cell": {"a": 16.126, "b": 5.79, "c": 10.662, "beta": 115.74}, "sites": [["Nb", "4e", 0, 0.1965, 0.25], ["Mn", "8f", 0.1816, 0.3106, 0.0469], ["P", "8f", 0.0333, 0.4484, 0.9297], ["P", "8f", 0.0637, 0.1481, 0.6664], ["P", "8f", 0.1188, 0.0492, 0.5083], ["P", "8f", 0.1572, 0.3276, 0.2434], ["P", "8f", 0.1788, 0.3254, 0.8381], ["P", "8f", 0.2264, 0.3219, 0.5739]], "relaxed_in": "r²SCAN", "starting_structure": "a calculated one from the Materials Project"}, "ground_state": {"method": "r²SCAN", "program": "dft", "energy_above_hull_meV_per_atom": 0, "magnetic_order": "antiferromagnetic"}, "notes_on_the_results": {"notes": ["It isn't an altermagnet, since an inversion takes one spin's atoms to the other's, which makes the two spins' bands the same at every k-point. None of the orders that were searched is one.", "The remaining notes are on the crystal's structure and ground state.", "Calculated moments can open a gap as narrow as this crystal's in one that is really a metal, as r²SCAN's do in TaSe₂, though a real gap may also be wider."]}}